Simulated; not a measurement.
{"film": "amorphous In–Ga–Zn oxide (In:Ga:Zn = 3:1:2)", "defect": "one added H", "method": "Plane-wave PAW DFT in VASP 6.6.1, with the potentials In_d, Ga_d_GW, Zn, O and H, at 450 eV, in a periodic amorphous cell of about 72 metal atoms, made self-consistent at the one k-point (¼, ¼, ¼). Each run begins with a rough one in PBEsol, which in a charged cell gives a BRMIX warning, as it starts from neutral atoms. Every run is a single point at a structure that r²SCAN relaxed in our DFT code, in a cell that a learned potential had quenched. A defect's structure is a minimum from a search about one site. It needn't be the lowest there, nor its charge the stable one. The cell has one defect for about 100 O, and a uniform background cancels any charge. Its O are matched to the perfect film's by the least movement, which also names any vacant site, and a distance from the defect is from the nearest of that site and its H. r²SCAN and LAK are meta-GGAs, and HSE06 is a screened hybrid. A shift is a core electron's binding energy, as XPS sees it, less its element's mean in the perfect cell. An initial-state shift has no hole, and is that of the depth of r²SCAN's 1s level, for the metals too. A shift with the hole comes from the cost in total energy of taking an electron from one atom's O 1s, In 3d, Ga 2p or Zn 2p shell and out of the cell, while the valence electrons relax, without spin, and the atoms and the other core electrons are held. That cost less the 1s level's depth is set against its mean over eight O, or two atoms of that metal, drawn at random from the perfect cell, and the difference is added to the initial-state shift. A defect's cell is aligned with the perfect one on the levels of the half of the atoms that lie furthest from the defect. The atoms described are any hydroxyl's O, the nearest metal to any H on metal and, where electrons are trapped, the nearby metal or pair of metals whose spheres gain most s electrons in r²SCAN. Beside an H, those must also match the metals that hold the electrons in our DFT code. If that leaves no O or no metal, the most changed one is added, which is that within 4 Å whose 1s level the defect moves most, up or down. In, Ga and Zn count as bonded to O within 2.65, 2.35 and 2.5 Å, and to H within 2.45, 2.2 and 2.25, and H to O within 1.3.", "film's_making": "The film is modelled by 7 cubic, periodic and stoichiometric cells of 168 atoms, with no surface and no hydrogen of their own. A learned potential cooled each from a melt, at 10 K/ps from 1,900 to 700 K, at no pressure. 1 more of this film's cells was dropped for beginning to crystallise. r²SCAN relaxed the cells to zero pressure, though a cube keeps a shear stress of about 1 GPa, and aged them: it put a vacancy (neutral, and +2) or a proton at each O, or a hydride beside each metal atom, relaxed, undid that and relaxed again, and kept any form that was over 0.04 eV lower with no O–O or metal–metal bond. A wider search can still find lower ones. A sputtered or ALD film isn't made so, and its structure may differ.", "known_errors": "An initial-state shift can have the wrong sign beside a defect: in our first 450 or so defects, r²SCAN's hole added 0.4 to 1.0 eV at a hydroxyl, and took 0.3 to 1.0 eV from a metal with trapped electrons, 0.2 ± 0.1 from a hydride's metal and 0.1 ± 0.2 from an O beside a vacancy. Beside a charged defect that was alone, with no free carriers, the shifts would be roughly 0.2 eV higher for each positive charge and lower for each negative one, which can be 100% of them, and that isn't added. The few drawn atoms leave the zero of the shifts with a hole unsure by about 0.04 eV, or 8% of a shift of 0.5 eV. In five defects' cells, a cutoff of 600 eV or four k-points moved r²SCAN's shifts by at most 0.01 eV, or 2% of their mean size. Between gases, such shifts were within about 5% of those of PySCF with all electrons, though each metal had only two or three gases. No larger cell was tried, and no second code has repeated a film.", "lab_check": "Against hydroxyls' measured O 1s shifts in eight crystalline hydroxides and oxyhydroxides, r²SCAN's were 14% (0.16 eV) off on average, mostly too small, which passes our bar of 25%. LAK's and HSE06's were 12% off. In amorphous InGaZnO₄, ZnGa₂O₄ and ZnAl₂O₄, seven separations of O 1s from a metal's line, less the same in that metal's own oxide, were 92% (0.23 eV) off in r²SCAN, which misses that bar, though the sources themselves scatter by 0.1 to 0.3 eV. The shifts of metal–metal bonds in GaSe and InSe had the right sign and were 33% too small, but are too few for a test. No shift at a vacancy or a hydride was checked.", "series": "XPS shifts: added H atoms in amorphous In–Ga–Zn oxide (In:Ga:Zn = 3:1:2)", "cell": {"name": "cell 5, site 82", "atoms_with_no_defect": "In36 Ga12 Zn24 O96", "side_Å": 13.01, "film's_density_g/cm³": 6.19}, "charge": "+1", "hydrogen_is": "a hydroxyl", "atoms_within_4_Å_of_the_defect_or_described_below,_by_their_numbers_in_this_cell,_xyz_in_Å": "H 168: 0.00 0.00 0.00; O 82: 0.18 0.73 -0.62; O 119: -0.58 -1.67 1.02; O 94: 1.18 0.84 1.95; In 13: -1.19 0.52 -2.25; In 30: -0.58 -0.22 2.60; In 1: 2.12 0.28 -1.78; Ga 42: -0.67 -2.68 -0.59; In 25: 1.31 2.53 0.62; O 122: -0.99 -1.78 -2.20; O 128: -2.14 1.06 2.01; O 145: 2.85 -1.25 -0.48; O 126: 2.95 1.47 -0.19; O 87: -3.11 0.43 -1.16; In 0: 3.10 -0.03 1.34; O 134: 0.68 0.22 -3.32; Zn 54: -3.13 1.66 0.29; O 130: 0.90 -3.63 -0.47; O 113: 0.82 3.65 -1.03; Zn 68: -2.14 -2.78 1.84; Zn 50: 0.48 -1.75 -3.55", "atoms": [{"line": "O 1s of atom 82", "is": "a hydroxyl's O", "neighbours_(and_how_many_O_each_metal_has)": "In at 2.14 Å (6 O), In at 2.31 Å (6 O), In at 2.46 Å (6 O); H at 0.977 Å", "from_the_defect_Å": 0.98, "in_the_perfect_film": "In at 2.07 Å (6 O), In at 2.13 Å (6 O), In at 2.15 Å (6 O)", "moved_from_there_Å": 0.44, "initial-state_shift_in_r²SCAN_eV": 0.8, "of_which_the_change_from_the_perfect_film_eV": 1.51, "shift_with_the_hole_eV": {"r²SCAN": 1.38, "LAK": 1.54, "HSE06": 1.39}}, {"line": "In 3d of atom 1", "is": "the most changed metal within 4 Å", "neighbours": "O at 2.11, 2.14, 2.15, 2.22, 2.31 and 2.44 Å; nearest metal Ga at 3.03 Å", "from_the_defect_Å": 2.78, "in_the_perfect_film": "O at 2.14, 2.14, 2.15, 2.17, 2.29 and 2.37 Å; nearest metal Ga at 3.03 Å", "moved_from_there_Å": 0.14, "initial-state_shift_in_r²SCAN_eV": 0.32, "of_which_the_change_from_the_perfect_film_eV": 0.4, "shift_with_the_hole_eV": {"r²SCAN": 0.33, "LAK": 0.37, "HSE06": 0.32}}], "other_atoms_within_4_Å": {"columns": "the atom (and its neighbours), its distance from the defect in Å, its initial-state shift in r²SCAN, and the change in that from the perfect film, in eV", "rows": ["O 119 (InGaZn) 2.04 -0.13 -0.05", "O 94 (In3Zn) 2.43 0.10 0.17", "In 13 (6 O) 2.60 -0.02 0.25", "In 30 (5 O) 2.67 0.25 0.25", "Ga 42 (4 O) 2.82 -0.04 0.21", "In 25 (6 O) 2.92 -0.61 0.05", "O 122 (In2GaZn, was InGaZn) 2.99 0.33 0.32", "O 128 (In2Zn2) 3.12 0.14 0.17", "O 145 (In3Ga) 3.15 -0.14 0.06", "O 126 (In3Zn) 3.30 0.09 0.36", "O 87 (InZn3) 3.34 0.39 0.04", "In 0 (6 O) 3.38 0.15 0.18", "O 134 (In3Zn) 3.40 0.06 0.29", "Zn 54 (4 O) 3.55 0.26 0.04", "O 130 (InGaZn) 3.77 -0.14 0.20", "O 113 (In2Zn, was In3Zn) 3.89 -0.87 -0.78", "Zn 68 (5 O) 3.96 -0.02 0.06", "Zn 50 (4 O) 3.99 0.62 0.26"]}, "initial-state_shifts_in_r²SCAN_of_the_cell's_95_O_other_than_a_hydroxyl's": {"mean_change_from_the_perfect_film_of_the_10_within_4_Å_eV": 0.08, "greatest_eV": {"here": 0.88, "at_the_same_sites_in_the_perfect_film": 0.76}, "number_over_+0.8_eV": {"here": 1, "at_the_same_sites_in_the_perfect_film": 0}}, "rough_addition_to_the_shifts_beside_the_defect_if_it_were_alone,_with_no_background_or_free_carriers,_as_a_point_charge_in_the_film's_calculated_static_permittivity_eV": 0.18, "mean_seconds_for_one_hole_on_16_vCPUs,_with_the_last_two_starting_from_r²SCAN's_orbitals": {"the start in PBEsol": 274, "r²SCAN": 526, "LAK": 644, "HSE06": 2847}, "run_times": ["r²SCAN ground state, with core levels and field gradients, in VASP, 2 runs (168 to 169 atoms): 627 to 674 s each on 16 vCPUs (AMD EPYC, Intel Xeon).", "single points with a core hole in r²SCAN, then LAK, then HSE06, in VASP, 2 runs (169 atoms): 3,984 to 4,600 s each on 16 vCPUs (AMD EPYC, Intel Xeon).", "LAK ground state, with core levels and field gradients, in VASP (169 atoms): 844 s on 16 vCPUs (AMD EPYC).", "HSE06 ground state, with core levels and field gradients, in VASP (169 atoms): 2,426 s on 16 vCPUs (AMD EPYC)."]}